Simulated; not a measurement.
{"formula": "Ag2PbRuBr8", "space_group": "P2/m", "property": "magnetic ground state among collinear orders", "method": {"name": "r²SCAN+rVV10", "program": "dft", "known_error": "On oxides and halides that come out as metals without a U in our tests, it told rightly whether a magnet has a net moment or is an antiferromagnet in 25 of 44, and gave moments to 32 of 38 that have no magnetic order. Its competing phases and elements may have used any of our builds. Put on one zero, their energies agreed within 0.13 meV per atom in nine of ten, but about one magnetic run in fifty ended in another state."}, "notes": ["The moments are spins alone, and a site's is that within a sphere whose radius is about 0.4 of its atom's shortest bond. That holds only a third to three quarters of a 4d or 5d ion's spin.", "A label such as Br1 counts that element's sites, in the structure's order.", "The values with spin–orbit coupling rest on a further run, with no atom moved and the spins started along c. All the others leave it out.", "Without a U, r²SCAN+rVV10 can turn an insulating oxide or halide with moments into a metal.", "The magnetic orders were compared without spin–orbit coupling, which is strong on Ru, and can change which is lowest.", "r²SCAN+rVV10 can give a metal moments that are too large, or that the real one lacks, and can choose the wrong order."], "caution": "Some of these results are doubtful; see the notes after them.", "structure": {"cell": {"a": 6.341, "b": 8.273, "c": 6.867, "beta": 110.74}, "sites": [["Ag", "2i", 0, 0.2415, 0], ["Pb", "1c", 0, 0, 0.5], ["Ru", "1f", 0, 0.5, 0.5], ["Br", "2m", 0.2762, 0, 0.2243], ["Br", "2n", 0.215, 0.5, 0.2625], ["Br", "4o", 0.2614, 0.2902, 0.7222]], "relaxed_in": "r²SCAN+rVV10", "starting_structure": "a calculated one from the Alexandria database"}, "values": {"magnetic_order": "antiferromagnetic", "kind_of_order_is_decided_in_this_method": true, "net_moment_μB_per_formula_unit": 0.0, "site_moments_μB": {"Ag": [0.08, -0.08], "Ru": [0.99, -0.99], "Br1": [0.05, -0.05], "Br2": [0.09, -0.09]}, "with_spin_orbit": {"sizes_of_spin_moments_μB": {"Ru": 0.97}}, "without_it_on_the_same_k_points": {"sizes_of_spin_moments_μB": {"Ru": 1.0}}, "list_of_orders": [{"order": "the ground state's order (spins opposed in all of the Ru–Ru pairs at 6.34 Å, none at 6.86 Å and none at 8.28 Å)", "energy_meV_per_magnetic_atom": -15.2}, {"order": "spins opposed in all of the Ru–Ru pairs at 6.34 Å, none at 6.86 Å and all at 8.28 Å", "energy_meV_per_magnetic_atom": -5.8}, {"order": "parallel spins", "energy_meV_per_magnetic_atom": 0}, {"order": "spins opposed in none of the Ru–Ru pairs at 6.34 Å, none at 6.86 Å and all at 8.28 Å", "energy_meV_per_magnetic_atom": 10.2}]}, "ground_state": {"method": "r²SCAN+rVV10", "program": "dft", "energy_above_hull_meV_per_atom": 18}, "notes_on_the_results": {"notes": ["By their coarse meshes of k-points, the list's energies can be several meV off.", "Spins are opposed in all of the Ru–Ru pairs at 6.34 Å and in none at 6.87 Å. The spins form alternating (100) layers, 5.9 Å apart. With its spins parallel, the net moment is 2.00 μB per formula unit, which counts the spin outside the spheres too.", "This is the lowest state found from 18 collinear starts. The list's distances and energies, per Ru, are from rougher runs with fewer k-points, on the structure relaxed from parallel spins. With the two compared states relaxed and with the full k-points, this state lies 13.6 meV per Ru below parallel spins. The list leaves out further states, from +11.0 up."]}}